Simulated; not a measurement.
{"formula": "Ca2AgIn", "space_group": "Pmma", "property": "optical response and colour of a metal", "method": {"name": "r²SCAN", "program": "dft", "known_error": "In our tests on 21 metals, its reflectance near 633 nm missed the measured one by 4 percentage points in the median, but by 19 to 28 in copper, TiN and AuAl₂, and in an earlier test by 38 in VN."}, "notes": ["The spectrum is that of independent particles, without local fields or spin–orbit coupling. The free electrons' damping isn't calculated, but taken as 0.1 eV. The transitions between bands are smeared by 0.1 eV, and their lifetimes, which would smooth peaks and dips, are left out.", "A reflectance is a flat surface's at normal incidence, and the colour is that of its mirror reflection in daylight. They and ε are means over polarisations. The film is free-standing and has that mean ε, and the sunlight is AM1.5G. The sphere is far smaller than the wavelength, and a value for a range is a mean over photon energy.", "r²SCAN puts the filled d bands of Ag too high, so any transitions from them begin too low, in a true metal by some tenths of an eV.", "The lowest plasmon is taken as the first energy at which ε₁ rises through zero with an ε₂ under 2, or under 5 if that zero is sharp. The strongest peak of energy loss can lie far higher. Over 8 eV ε₁ often grazes zero, so the plasmon can be many eV wide, and another zero could have counted. Its energy hasn't been tested against measurement."], "structure": {"cell": {"a": 5.318, "b": 3.761, "c": 10.65}, "sites": [["Ca", "2e", 0.25, 0, 0.1213], ["Ca", "2e", 0.25, 0, 0.6398], ["Ag", "2f", 0.25, 0.5, 0.8808], ["In", "2f", 0.25, 0.5, 0.3844]], "relaxed_in": "r²SCAN", "starting_structure": "a calculated one from the Alexandria database"}, "values": {"unscreened_plasma_energy_of_free_electrons_eV": 5.43, "least_unscreened_plasma_energy_over_polarisations_eV": 5.23, "polarisation_of_plasmon_and_onset": "none, as they are those of the mean ε", "lowest_plasmon_eV": 10.58, "interband_onset_eV": null, "reflectance_percent": {"450 nm": 51, "550 nm": 52, "633 nm": 61, "650 nm": 63}, "permittivity_at_633_nm": {"ε1": -6.5, "ε2": 7.6}, "interband_ε2": {"0.5 eV": 42, "0.75 eV": 21, "1 eV": 23, "1.25 eV": 15, "1.5 eV": 9.8, "2 eV": 7.2, "3 eV": 7.0, "5 eV": 3.9}, "plasmonic_quality_−ε1/ε2_at_633_nm": 0.86, "colour_CIELAB": {"L*": 78, "a*": 4, "b*": 3, "C*": 5}, "sunlight_absorbed_by_an_opaque_piece_percent": 32, "daylight_through_a_10_nm_film_percent": 44, "width_of_hyperbolic_range_eV": 0.0, "absorption_of_a_small_sphere_in_water_um2_per_um3": {"400 to 700 nm": 32, "700 to 1350 nm": 5.8}, "mean_interband_ε2_from_800_to_2500_nm": 20}, "ground_state": {"method": "r²SCAN", "program": "dft", "energy_above_hull_meV_per_atom": 19, "magnetic_order": "none"}, "notes_on_the_results": {"notes": ["The free electrons' plasma energy is 5.43 eV (5.2 along a, 5.7 along b and 5.4 along c). With the transitions between bands, the lowest plasmon lies at 10.58 eV, where the mean ε₁ rises through zero and ε₂, with the free electrons' part, is 0.37.", "Up to 8 eV, the mean ε₂ of the transitions between bands has a local peak of 2.9 at 7.4 eV. It is already over 1 at 0.3 eV, the lowest energy that is looked at, so no onset is given. A clear window, in which it stays under 1 just above the plasmon, is looked for only where the plasmon lies under 5 eV.", "At 633 nm, by axis, ε is −6.4 + 7.9i along a, −4.7 + 7.5i along b and −8.4 + 7.3i along c. Depending on the polarisation, it reflects 60% along a, 55% along b and 68% along c, a contrast of 13 points.", "Between 0.5 and 5 eV, a small sphere of it in water absorbs with its most prominent peak at 4.24 eV, where its cross-section for each volume is 107 μm² per μm³ and ε is −2.2 + 3.4i for the polarisation that absorbs most. The sphere's plasmon needs ε₁ near −3.5 and a small ε₂.", "From 6.92 eV to 7.10 eV, ε₁ is negative for one polarisation and positive for another. But to count as hyperbolic it has to be larger in size than ε₂ in both, and no such range is 0.05 eV wide. Within that stretch it comes nearest at 7.00 eV, where ε is −0.72 + 2.2i along a, 0.17 + 2.6i along b and −0.43 + 2.6i along c."]}, "run_times": {"this_property": ["r²SCAN single point with independent-particle optics (8 atoms, 288 k-points, 79 empty bands, k·p interpolation between the k-points): 32 min on 4 vCPUs (AMD EPYC)."]}}